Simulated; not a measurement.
{"formula": "Li4AgCrCl8", "space_group": "Cmmm", "property": "electric field gradients and quadrupole couplings", "method": {"name": "r²SCAN+U (U = 1 eV on Cr)", "program": "dft", "known_error": "In our tests on 74 crystals, none a known magnet or with a U, 83 quadrupole couplings lay typically 10% from the measured ones, but small ones can be far off, and in four salts with nearly degenerate d orbitals Fe's Mössbauer splittings were mostly 1.6 to 3 times too large."}, "notes": ["The gradients are for atoms at rest. Vzz is the tensor's principal value of largest size. A coupling is the size of eQVzz/h, for the isotope's tabulated quadrupole moment Q (Stone, IAEA, INDC(NDS)-0833, 2021). A site's number counts its element's sites in the structure's order.", "The gradients are those of the magnetic state, whose order, uneven filling of the orbitals or slight distortion can give a site a gradient or an asymmetry that the structure's symmetry forbids. Where it makes a site's atoms differ, the largest is given. An NQR line leaves out the hyperfine field of that order, which would split it.", "The remaining notes are on the crystal's structure and ground state.", "In our tests on five chlorides and bromides, the gap in r²SCAN with a U was up to 1.5 eV too narrow.", "r²SCAN+U can choose the wrong magnetic order, or give one to a crystal that really has none."], "caution": "The crystal's structure or ground state is in some doubt; see the notes after the results.", "values": {"sites": {"Li": {"Vzz_1e21_V_per_m2": 0.016, "asymmetry": 0.51, "isotope": "7Li", "quadrupole_coupling_size_MHz": 0.016, "highest_NQR_line_MHz": 0.008}, "Ag": {"Vzz_1e21_V_per_m2": 3.25, "asymmetry": 0.12}, "Cr": {"Vzz_1e21_V_per_m2": 0.188, "asymmetry": 0.66, "isotope": "53Cr", "quadrupole_coupling_size_MHz": 0.682, "highest_NQR_line_MHz": 0.365}, "Cl1": {"Vzz_1e21_V_per_m2": -0.61, "asymmetry": 0.79, "Vzz_axis": "along b (towards a neighbouring Ag)", "isotope": "35Cl", "quadrupole_coupling_size_MHz": 1.21, "highest_NQR_line_MHz": 0.663}, "Cl2": {"Vzz_1e21_V_per_m2": 8.48, "asymmetry": 0.27, "Vzz_axis": "along b (towards a neighbouring Cr)", "isotope": "35Cl", "quadrupole_coupling_size_MHz": 16.7, "highest_NQR_line_MHz": 8.47}, "Cl3": {"Vzz_1e21_V_per_m2": 8.88, "asymmetry": 0.22, "Vzz_axis": "towards a neighbouring Cr", "isotope": "35Cl", "quadrupole_coupling_size_MHz": 17.5, "highest_NQR_line_MHz": 8.84}}}, "structure": {"cell": {"a": 7.227, "b": 10.198, "c": 7.522}, "sites": [["Li", "8m", 0.25, 0.25, 0.2329], ["Ag", "2a", 0, 0, 0], ["Cr", "2d", 0, 0, 0.5], ["Cl", "4i", 0, 0.2655, 0], ["Cl", "4j", 0, 0.2317, 0.5], ["Cl", "8o", 0.2361, 0, 0.2823]], "relaxed_in": "r²SCAN+U (U = 1 eV on Cr)", "starting_structure": "a calculated one, made by putting other elements into a structure from the Materials Project or the Crystallography Open Database and relaxing it with the learned potential PET-OMat"}, "ground_state": {"method": "r²SCAN+U", "program": "dft", "energy_above_hull_meV_per_atom": 15, "magnetic_order": "ferromagnetic", "kind_of_order_is_decided_in_this_method": false}, "notes_on_the_results": {"notes": ["By Löwdin's projections, Cl1's p orbital along the axis of Vzz holds 1.91 electrons, and the two across it 1.92 each on average; Cl2's p orbital along the axis of Vzz holds 1.74 electrons, and the two across it 1.92 each on average; Cl3's p orbital along the axis of Vzz holds 1.74 electrons, and the two across it 1.91 each on average. These counts move charge from anions to cations, so they compare only between sites with like neighbours, and to about 0.03 electron. In our tests an imbalance of under 0.2 electron followed the gradient poorly.", "The remaining notes are on the crystal's structure and ground state.", "The magnetic order is undecided, since the lowest states are too close to rank with confidence."]}, "run_times": {"this_property": ["r²SCAN+U single point with electric field gradients (14 atoms, 144 k-points, spin-polarised): 27 s on 16 vCPUs (AMD EPYC).", "r²SCAN+U single point (14 atoms, 144 k-points, spin-polarised): 25 s on 16 vCPUs (Intel Xeon).", "Together these used 14 vCPU-minutes."]}}